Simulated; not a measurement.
{"formula": "MoO2Cl2·H2O", "space_group": "Pmn2_1", "property": "Seebeck coefficient against doping and temperature", "of": {"carriers": "electrons"}, "method": {"name": "Boltzmann equation at a constant relaxation time, on HSE06's bands with spin–orbit coupling, as our own script fitted them to its levels and r²SCAN's", "program": "The DFT code and BoltzTraP2 26.3.1", "known_error": "In our only tests with gaps over 1 eV in r²SCAN, on three oxides and TiCoSb, whose gaps reach 2.2 eV, it fell short of all 14 measured coefficients, typically by a third. Our checks add no k-points between the lines that a note describes, so a value can occasionally be off by several times what they show, above all where many bands cross near an edge, as in a supercell."}, "notes": ["Each mass is that of one parabolic band with as many electrons and the same conductivity or Seebeck coefficient.", "While one sign of carrier conducts, the coefficient depends on how the relaxation time changes with energy, and not on its length. The second set of values has scattering in proportion to the density of states, which in doped crystals missed measurements by more, nearly always falling short, and sometimes had the wrong sign.", "Doping only moves the Fermi level in the static crystal's bands, which is crude at 10²¹ per cm³. Phonon drag and polarons are left out, and whether the crystal can be so doped or so heated isn't calculated.", "The remaining notes are on the crystal's structure and ground state.", "The gap in r²SCAN+rVV10 is typically 20 to 30% too narrow, by our tests."], "caution": "Some of these results are doubtful; see the notes after them.", "values": {"net_doping_per_cm3": [1e+18, 1e+19, 1e+20, 1e+21], "seebeck_coefficient_microvolt_per_K": {"300 K": [-744, -546, -347, -145], "600 K": [-784, -586, -387, -183], "900 K": [-804, -605, -406, -203]}, "seebeck_coefficient_with_scattering_by_density_of_states_microvolt_per_K": {"300 K": [-774, -576, -378, -183], "600 K": [-830, -631, -432, -229], "900 K": [-849, -651, -452, -247]}, "seebeck_coefficient_by_axis_microvolt_per_K": {"a": {"300 K": [-703, -504, -304, -85], "600 K": [-719, -521, -321, null], "900 K": [null, null, null, null]}, "b": {"300 K": [-746, -548, -349, -147], "600 K": [-786, -588, -389, -185], "900 K": [-805, -607, -408, -204]}, "c": {"300 K": [null, null, null, null], "600 K": [null, null, null, null], "900 K": [null, null, null, null]}}, "conductivity_over_relaxation_time_1e18_per_ohm_m_s": {"300 K": [0.0099, 0.099, 0.99, 10], "600 K": [0.01, 0.1, 1.0, 10], "900 K": [0.01, 0.1, 1.0, 10]}, "conductivity_over_relaxation_time_by_axis_1e18_per_ohm_m_s": {"a": {"300 K": [0.001, 0.01, 0.1, 0.82], "600 K": [0.00067, 0.0067, 0.065, null], "900 K": [null, null, null, null]}, "b": {"300 K": [0.028, 0.28, 2.9, 29], "600 K": [0.029, 0.29, 2.9, 30], "900 K": [0.03, 0.3, 3.0, 30]}, "c": {"300 K": [null, null, null, null], "600 K": [null, null, null, null], "900 K": [null, null, null, null]}}, "fermi_level_above_the_conduction_band_bottom_eV": {"300 K": [-0.17, -0.11, -0.05, 0.03], "600 K": [-0.37, -0.25, -0.13, 0.0], "900 K": [-0.59, -0.41, -0.23, -0.03]}, "conductivity_mass_in_electron_masses": {"300 K": [2.8, 2.8, 2.8, 2.8], "600 K": [2.8, 2.8, 2.8, 2.8], "900 K": [2.8, 2.8, 2.8, 2.8]}, "seebeck_mass_in_electron_masses": {"300 K": [7.0, 7.0, 6.9, 5.8], "600 K": [4.8, 4.7, 4.7, 4.2], "900 K": [3.7, 3.7, 3.6, 3.3]}, "highest_power_factor_over_relaxation_time_1e10_W_per_m_K2_s": {"300 K": 22, "600 K": 34, "900 K": 42}, "doping_at_that_power_factor_per_cm3": {"300 K": 7e+20, "600 K": 1e+21, "900 K": 1e+21}, "seebeck_coefficient_at_that_power_factor_microvolt_per_K": {"300 K": -179, "600 K": -183, "900 K": -203}, "gap_of_these_bands_eV": 3.46}, "structure": {"cell": {"a": 9.088, "b": 3.864, "c": 6.831}, "sites": [["Mo", "2a", 0, 0.1929, 0], ["O", "2a", 0, 0.2403, 0.2435], ["O", "2a", 0, 0.2476, 0.6676], ["O", "2a", 0, 0.7458, 0.9695], ["H", "4b", 0.0858, 0.3271, 0.5963], ["Cl", "4b", 0.2504, 0.2696, 0.9376]], "relaxed_in": "r²SCAN+rVV10", "starting_structure": "a calculated one from the Materials Project"}, "ground_state": {"method": "r²SCAN+rVV10", "program": "dft", "energy_above_hull_meV_per_atom": 0, "magnetic_order": "none"}, "notes_on_the_results": {"notes": ["The bands are r²SCAN's, corrected by a fit to HSE06's own levels at 41 k-points. Near the edges the fit misses a point that is left out of it by about 7 meV, on average.", "The bands have a gap of 3.46 eV, against a gap of 2.63 eV in r²SCAN with spin–orbit coupling.", "Within 0.3 eV of their bottom, the conduction bands have minima at Γ (one valley) and at the zone-boundary point k = (0.5, 0, 0.5) (one valley, 0.01 eV higher). Here k is in the reciprocal axes of the conventional cell. Valleys with a barrier of under 15 meV between them count as one. Where two bands cross, the interpolation can make the crossing look like a valley.", "The sums count the calculated bands' states within 1.2 eV of the band edges, with BoltzTraP2's limit on the Fermi function's argument (fd._FD_XMAX) set to 60. For the second set, our script finds the mean squared velocity at each energy in bins of 0.005 meV, on up to eight randomly shifted k-meshes.", "BoltzTraP2 interpolated the bands from 378 k-points that symmetry leaves distinct, and misses further points near the edges by about 1 meV. The crystal's lattice planes lie up to 9.1 Å apart, so each k-point near a band edge was put on a line of 12 across the zone, at right angles to those planes. As a check, the sums were repeated with lines of half as many, and with a Fourier series that is smoother from one line to the next, each time with other random shifts. That changes the given tables of Seebeck coefficients and conductivities by 2% or less, with a coefficient's size taken as at least 86 μV/K and at most 500. The values along an axis are null wherever it conducts under 2% as well as the best, since the fit's errors of a few meV can exceed the bands' own dispersion along it.", "The values without an axis are for grains of all orientations side by side. It can conduct under 5% as well along a and along c as it does at best, so the coefficient there is of little use.", "The highest power factor is sought among the dopings of 10¹⁷ to 10²¹ per cm³ that give the coefficient the carriers' own sign, and leave the Fermi level within 0.5 eV of the gap. At 600 and 900 K it is still rising at one of those limits."]}, "run_times": {"this_property": ["r²SCAN single point, 2 runs (16 atoms): 9 s (40 k-points) and 20 s (168 k-points) on 4 vCPUs (AMD EPYC).", "r²SCAN single point with band energies (16 atoms, 40 k-points, bands at 74 k-points): 10 s on 16 vCPUs (AMD EPYC).", "r²SCAN single point with band energies (16 atoms, 40 k-points, bands at 38 k-points): 20 s on 4 vCPUs (AMD EPYC).", "r²SCAN+SOC single point with band energies, 5 runs (16 atoms, 40 k-points): from 9 s (bands at 9 k-points) to 29 s (bands at 75 k-points) on 16 vCPUs, summing to 91 s.", "Gaussian-process model of a hybrid's correction to the bands, 3 runs: 1 to 2 s each on 4 vCPUs (AMD EPYC), summing to 5 s.", "HSE06+SOC single point with band energies, 2 runs (16 atoms, 20 k-points, light settings): 2.2 min (bands at 14 k-points) and 2.5 min (bands at 18 k-points) on 16 vCPUs (AMD EPYC).", "r²SCAN+SOC single point with band energies, 2 runs (16 atoms, 40 k-points, bands at 116 k-points): 44 to 95 s each on 16 vCPUs (Intel Xeon).", "BoltzTraP2, band interpolation and Boltzmann transport, 3 runs (16 atoms, 30 bands): from 29 s (198 irreducible k-points) to 36 s (378 irreducible k-points) on 4 vCPUs (AMD EPYC), summing to 95 s.", "BoltzTraP2, band interpolation and search for valleys (16 atoms, 30 bands, 152 irreducible k-points): 3 s on 4 vCPUs (AMD EPYC).", "Together these used 2.5 vCPU-hours."]}}